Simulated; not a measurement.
{"formula": "HfAu3", "space_group": "Pmmn", "property": "surface energy and work function", "of": {"face": "(0 0 1)", "termination": "2 Au, with HfAu at 0.88 Å beneath it as cut"}, "method": {"name": "r²SCAN on a slab", "program": "dft", "known_error": "In our r²SCAN tests, work functions were 0.2 eV too low on average and up to 0.7 (37 faces of 16 crystals), and five elements' mean surface energies within 21% of measurement; compounds' are untested."}, "notes": ["The surface stress is rough: in our test on one face of a metal, it went from 0.8 to 1.9 N/m with the mesh and the thickness.", "The cut breaks 27.4 Au–Au (2.90 to 2.91 Å) and 13.7 Hf–Au (2.91 Å) bonds per nm², for the two new faces together.", "The slab is bare and stoichiometric. A learned potential (PET-OMat) chose its cut and starting positions, from which r²SCAN relaxed it. A reconstruction may have been missed, and no other thickness was tried.", "The values leave out spin–orbit coupling."], "values": {"surface_energy_J_per_m2": 1.39, "work_function_eV": 4.61, "tensile_surface_stress_averaged_over_directions_N_per_m": 3.0, "outer_atoms_move_out_from_slab_middle_A": {"Au": -0.06}}, "structure": {"origin_choice": 2, "cell": {"a": 4.825, "b": 6.06, "c": 4.915}, "sites": [["Hf", "2a", 0.25, 0.25, 0.1605], ["Au", "2b", 0.25, 0.75, 0.1558], ["Au", "4e", 0.25, 0.5021, 0.6633]], "relaxed_in": "r²SCAN", "starting_structure": "a calculated one from the Materials Project", "slab": {"atoms": 24, "thickness_A": 14.7, "surface_cell": {"a": 4.82, "b": 6.06, "gamma": 90.0}}}, "ground_state": {"method": "r²SCAN", "program": "dft", "energy_above_hull_meV_per_atom": 0, "magnetic_order": "none"}, "run_times": {"this_property": ["The learned potential PET-OMat, first guess at the structure, which DFT may not use (8 atoms): 8 s on 4 vCPUs (Intel Xeon).", "The learned potential PET-OMat, screening and relaxations of candidate slabs, 3 runs (at most 112 atoms): from 35 s (1 face) to 2.5 min (13 faces) on 16 vCPUs (AMD EPYC), summing to 3.8 min.", "r²SCAN relaxation in a fixed cell (32 atoms, 32 k-points, cell with vacuum, 5 steps): 3.2 min on 16 vCPUs (AMD EPYC).", "r²SCAN single point, 3 runs: from 46 s (8 atoms, 1,512 k-points) to 7.3 min (32 atoms, 60 k-points, cell with vacuum) on 4 vCPUs (AMD EPYC), summing to 9.1 min.", "r²SCAN relaxation in a fixed cell, 2 runs (cell with vacuum): 37 s (24 atoms, 64 k-points, 5 steps) and 2.0 min (48 atoms, 32 k-points, 6 steps) on 16 vCPUs.", "r²SCAN relaxation in a fixed cell (24 atoms, 48 k-points, cell with vacuum, 4 steps): 7.8 min on 4 vCPUs (AMD EPYC 7571).", "r²SCAN single point, 4 runs: from 29 s (8 atoms, 1,452 k-points) to 2.4 min (48 atoms, 72 k-points, cell with vacuum) on 16 vCPUs (Intel Xeon), summing to 5.0 min.", "r²SCAN single point (24 atoms, 108 k-points, cell with vacuum): 3.0 min on 4 vCPUs (Intel Xeon Platinum 8175M).", "Together these used 5.2 vCPU-hours.", "These runs were for 4 cuts of its faces together."]}}